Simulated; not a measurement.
{"formula": "NbNi6Ga", "space_group": "P4/mmm", "property": "plasma frequency and Fermi velocity", "method": {"name": "r²SCAN", "program": "The DFT code and BoltzTraP2 26.3.1", "known_error": "In our tests on 28 metals, its plasma frequencies missed the measured ones by 13% in the median and were mostly too high, most of all in the magnets Fe and FeSn, at 1.7 and 2.6 times the measured."}, "notes": ["BoltzTraP2 interpolated the bands from 216 irreducible k-points. The sums over the Fermi surface are at 300 K, without spin–orbit coupling. The plasma frequency is Drude's, unscreened. All electrons are taken to have one mean free path λ, which isn't calculated. Correlations that make electrons heavier are left out."], "structure": {"cell": {"a": 3.602, "c": 7.105}, "sites": [["Nb", "1a", 0, 0, 0], ["Ni", "1c", 0.5, 0.5, 0], ["Ni", "1d", 0.5, 0.5, 0.5], ["Ni", "4i", 0, 0.5, 0.2538], ["Ga", "1b", 0, 0, 0.5]], "relaxed_in": "r²SCAN", "starting_structure": "a calculated one from the Alexandria database"}, "values": {"plasma_frequency_eV": 2.33, "rms_fermi_velocity_1e5_m_per_s": 3.64, "resistivity_times_mean_free_path_1e-16_ohm_m2": 36.2, "lowest_plasma_frequency_eV": 2.19, "highest_plasma_frequency_eV": 2.39, "resistivity_times_mean_free_path_along_best_axis_1e-16_ohm_m2": 34.4, "resistivity_times_mean_free_path_along_worst_axis_1e-16_ohm_m2": 40.2}, "ground_state": {"method": "r²SCAN", "program": "dft", "energy_above_hull_meV_per_atom": 0, "magnetic_order": "none"}, "notes_on_the_results": {"notes": ["The plasma frequency is 2.39 eV in the ab plane and 2.19 along c, with a root mean square of 2.33. On their own k-mesh, these sums have 0.18 states per eV and atom at the Fermi level.", "The resistivity times λ is 34.4 × 10⁻¹⁶ Ω m² in the ab plane and 40.2 along c, with a harmonic mean of 36.2."]}, "run_times": {"this_property": ["r²SCAN single point with band energies, 2 runs (8 atoms, 486 k-points): 10 s (bands at 90 k-points) and 12 s (bands at 216 k-points) on 4 vCPUs (AMD EPYC).", "r²SCAN single point with band energies (8 atoms, 486 k-points, bands at 320 k-points): 11 s on 16 vCPUs (AMD EPYC).", "BoltzTraP2, band interpolation and Boltzmann transport, 2 runs (8 atoms, 7 bands): 5 s (90 irreducible k-points) and 5 s (216 irreducible k-points) on 4 vCPUs (AMD EPYC).", "Together these used 5.1 vCPU-minutes."]}}